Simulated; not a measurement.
{"step": "SiH3CH3* → SiH2CH3* + H*", "covered_by": "CH2CHCH2*, 3 in the cell, or 2.9 a nm²", "face": "δ-Ni₂Si(100)", "about": "Part of a network of reactions for the thermal atomic layer deposition of Ni2Si on itself. The slab was cut from the crystal at rev-vdW-DF2's lattice (a = 5.016, b = 3.715, c = 7.040 Å), and is 6.9 Å thick, with its lowest 44% of atoms held and Ni outermost. In rev-vdW-DF2 it had the lowest surface energy, by only 1 to 3%, of 57 endings of 9 low-index faces that aren't polar, each in its smallest cell, at chemical potentials midway between those of the film's equilibria with its two neighbouring solids. In rev-vdW-DF2's tests of this slab with Cl, CO and an adatom, a finer k-mesh than the energies' moved an energy of adsorption by up to 0.007 eV (0.5%), a wider cell (where the site was the same) by 0.009 eV (0.7%), and more held layers by 0.07 eV (5.0%), where the percentages are of those energies' mean size. The film is taken to be this form of the crystal, though it may grow in another, or be amorphous.", "method": "Plane-wave PAW DFT in our DFT code. rev-vdW-DF2 made the structures and vibrations, from starts that learned potentials proposed, and r²SCAN+rVV10, optB88-vdW and RPBE are single points on those structures. optB88-vdW is close kin to rev-vdW-DF2, so their agreement shows little. RPBE has no dispersion, so it binds large fragments too weakly, to the slab and to each other. A star marks what is adsorbed. Energies are electronic, with no zero-point energy unless they say so. PET-MAD ran with D3 dispersion. The slab is Ni48Si24, with its lowest 32 atoms held, in a cell of 1.05 nm² by 25 Å, with a dipole correction. Its k-mesh is 2×2 shifted for structures and 3×3 for energies, which are extrapolated from a Gaussian smearing of 0.2 eV. Each energy had a search for lower electronic states. rev-vdW-DF2's also tested for a magnet, and the other methods have spin only where it found one. In a bond or a structure the slab's atoms are marked (s) and the layer's (l), and z is from the slab's highest atom under the layer alone. Atoms count as bonded within 1.22 times the sum of their covalent radii plus 0.1 Å, and hollows of different stacking aren't told apart. Wavenumbers are with the slab held still, so by the reduced mass the stretch of a bond to one of its atoms is too low, by up to about half where that atom is much the lighter. The layer is held still too, so the stretch of a heavy atom's bond to one of its light atoms can be several times too low. The layer's copies are spectators, and whatever the equation names is added to them. Every structure has that same count, which stay whole on the slab but are arranged anew, and its energy is taken against the layer alone, as its own search arranged it, which needn't be the lowest way. What is added can squeeze the spectators into the rest of a small cell, which can cost more than on a wide face at this coverage. Only a metal atom that is added, bare or in a complex, may bond to spectators, and not if one of its ligands is their like. Any other bond to one counts as another species, and so as another step. Whether such a layer would form, or last at a process's temperature, isn't tested here. Each reactant and product is at its lowest found, in a cell of its own with the whole layer. But SiH3CH3* was sought by landing the free molecule, so a lower form may lie behind a barrier. A path may pass through such a form, and the values still count from the given one.", "the_layer_alone_in_rev-vdW-DF2": {"copies_by_their_bonds": {"C to 1 Ni (×3)": 3}}, "search": "The learned potential PET-MAD began 18 scans and 40 guesses with the bonds half made, tried tops in 64 further arrangements of the spectators, and refined the lowest. DFT tried 3 of its lowest paths, and a lower one may exist. Moves between sites, of the spectators too, are taken to be faster than the step.", "known_errors": ["Against 15 barriers of small molecules on Ru, Rh, Ir and NiAl, derived from measurements (three are those of functionals that match molecular beams, one of them RPBE), the mean absolute error was 0.41 eV (46% of the mean size) in rev-vdW-DF2, 0.50 (55%) in r²SCAN+rVV10, 0.35 (39%) in optB88-vdW and 0.16 (18%) in RPBE. On average rev-vdW-DF2 put the 7 from the gas 0.56 eV (77%) too low, the 5 splittings on the surface 0.29 eV (31%) too low and the 3 recombinations 0.28 eV (22%) too high. In rev-vdW-DF2, 29 differences between them of over 0.2 eV (0.87 on average) were 58% off, and 86% had the right sign. So rev-vdW-DF2 missed our pass mark (0.2 eV and 25%, with differences under 50% off and 85% right in sign). RPBE met it. Trends between faces are barely tested. No measured case had a halogen, a precursor or a large ligand, or was on Mo or a silicide.", "That check is of clean faces. Among spectators only two values were checked, water's binding among O on Ru and CO's barrier to burning among O on Rh (with 0.44 of a layer, against the measured 0.5), and the mean absolute error was 0.18 eV (20% of the mean size) in rev-vdW-DF2, 0.33 (37%) in r²SCAN+rVV10, 0.18 (21%) in optB88-vdW and 0.27 (30%) in RPBE. These are too few for a pass.", "A lower arrangement may exist. A fragment that is no step's reactant has seldom had such a start.", "Of 161 random states and tops on covered faces, a search twice as long from another seed found one lower by over 0.1 eV for 29 (18%), by 1.12 eV at most, and only a higher one for 25. It found one for 1 of the 2 that had none.", "In 14 random cases with no spin in the narrower cells, VASP's r²SCAN+rVV10 gave the saddles' heights over their two ends within 0.008 eV of this program's on average (1.0% of their mean size), and 0.04 eV at worst."], "outcome": "The top is a saddle that was converged on DFT's forces, with a negative curvature along its mode. DFT relaxations from its two sides gave the structures before and after it. Those could stop at 0.05 eV/Å, so either may be a shelf and no true minimum.", "top_above_the_reactants_eV": {"covered": {"rev-vdW-DF2": 0.01, "r²SCAN+rVV10": 0.0, "optB88-vdW": 0.02, "RPBE": 0.02, "range": "0.02 eV, of values near zero (0.02 eV without RPBE)"}, "clean": {"rev-vdW-DF2": 0.19, "r²SCAN+rVV10": 0.22, "optB88-vdW": 0.21, "RPBE": 0.17}}, "top_above_the_free_molecule_eV": {"covered": {"rev-vdW-DF2": -1.27, "r²SCAN+rVV10": -1.51, "optB88-vdW": -1.21, "RPBE": -0.25, "range": "1.26 eV, 119% of their mean size (0.30 eV without RPBE)", "signs": "agree"}, "clean": {"rev-vdW-DF2": -1.61, "r²SCAN+rVV10": -1.88, "optB88-vdW": -1.45, "RPBE": -0.87}}, "top_above_the_products_eV": {"covered": {"rev-vdW-DF2": 0.12, "r²SCAN+rVV10": 0.19, "optB88-vdW": 0.06, "RPBE": -0.02, "range": "0.21 eV, of values near zero (0.13 eV without RPBE)"}, "clean": {"rev-vdW-DF2": 0.65, "r²SCAN+rVV10": 0.77, "optB88-vdW": 0.53, "RPBE": 0.57}}, "reaction_energy_eV": {"covered": {"rev-vdW-DF2": -0.11, "r²SCAN+rVV10": -0.19, "optB88-vdW": -0.05, "RPBE": 0.04, "range": "0.23 eV, of values near zero (0.14 eV without RPBE)", "signs": "differ, but only by RPBE's"}, "clean": {"rev-vdW-DF2": -0.46, "r²SCAN+rVV10": -0.55, "optB88-vdW": -0.32, "RPBE": -0.39}}, "rise_of_the_top_from_the_clean_face_eV": {"rev-vdW-DF2": 0.34, "r²SCAN+rVV10": 0.37, "optB88-vdW": 0.25, "RPBE": 0.62, "range": "0.37 eV, 94% of their mean size (0.12 eV without RPBE)", "signs": "agree"}, "entrance": "PET-MAD pressed the molecule through the layer onto the slab and lifted it off in several ways, and DFT relaxed only the highest point of the lowest one or two, with the height of its centre held and springs that keep its bonds from stretching far, which can raise it. A point whose layer then moved by over 0.8 Å is passed over, so the easiest way in may be lower. It lay 4.0 Å from the slab, and at -0.25 eV against the free molecule in rev-vdW-DF2. So no clear barrier over the gas was seen, but the potential may hide one further in. The layer moved by up to 0.4 Å in that relaxation, so a point further in may lie higher.", "rates": {"about": "By transition-state theory, at kT/h over the highest in free energy of the top and the two sides, with no tunnelling, diffusion or count of equivalent paths. Where two fragments meet, a constant is per site, and is to be multiplied by both coverages. The adsorbate's atoms vibrate harmonically on a rigid slab, with imaginary modes and those under 50 cm⁻¹ raised to that, which understates the entropy of what is loosely bound. They leave out the layer's own vibrations and the entropy of its arrangements.", "°C": [200, 300, 400], "forward": {"rev-vdW-DF2_zero_point_change_to_the_top_eV": -0.04, "rev-vdW-DF2_prefactor_over_the_top_at_300_°C_per_s": "6.3e+12", "log10_rate_constant_per_s": {"rev-vdW-DF2": [13.0, 13.0, 13.0], "r²SCAN+rVV10": [13.0, 13.1, 13.1], "optB88-vdW": [13.0, 13.0, 13.0], "RPBE": [12.6, 12.7, 12.9], "range": [0.4, 0.4, 0.2], "range_without_RPBE": [0.0, 0.1, 0.1]}}, "backward": {"rev-vdW-DF2_zero_point_change_to_the_top_eV": -0.03, "rev-vdW-DF2_prefactor_over_the_top_at_300_°C_per_s": "6.6e+12", "log10_rate_constant_per_s": {"rev-vdW-DF2": [11.8, 12.0, 12.2], "r²SCAN+rVV10": [11.0, 11.4, 11.7], "optB88-vdW": [12.4, 12.5, 12.6], "RPBE": [13.0, 13.1, 13.1], "range": [2.0, 1.7, 1.4], "range_without_RPBE": [1.4, 1.1, 0.9]}}, "from_the_gas": {"about": "Of an ideal gas that is trapped at every collision, and then either leaves or takes this step, on 15 sites a nm². It assumes a free way to where the path begins, which may be a ready hole in the layer, so the real chance may be orders of magnitude lower.", "collisions_per_site_and_s_at_10_Pa": [12000.0, 11000.0, 10000.0], "log10_chance_per_collision_if_the_way_in_is_free": {"rev-vdW-DF2": [0.0, 0.0, 0.0], "r²SCAN+rVV10": [0.0, 0.0, 0.0], "optB88-vdW": [0.0, 0.0, 0.0], "RPBE": [-1.8, -2.1, -2.2], "range": [1.8, 2.1, 2.2], "range_without_RPBE": [0.0, 0.0, 0.0]}}}, "in_rev-vdW-DF2": {"apart": {"SiH3CH3*": "Si to 2 Ni; H to 1 Ni (×2)", "SiH2CH3*": "Si to 2 Ni; H to 1 Ni", "H*": "H to 2 Ni"}, "along_the_path": {"before": {"eV_against_the_top_on_the_structures_mesh": -0.01, "parting_Si5–H7_Å": 1.82, "bonded": "Si to 2 Ni; H to 1 Ni (×2)"}, "top": {"eV_against_the_top_on_the_structures_mesh": 0.0, "parting_Si5–H7_Å": 2.1, "bonded": "Si to 2 Ni; H to 1 Ni (×2)"}, "after": {"eV_against_the_top_on_the_structures_mesh": 0.0, "parting_Si5–H7_Å": 2.19, "bonded": "Si to 2 Ni; H to 1 Ni and 1 Si; H to 1 Ni"}}, "at_the_top": {"bonds_to_the_slab_Å": {"Si5–Ni(s)": [2.26, 2.29], "H7–Ni(s)": [1.54], "H8–Ni(s)": [1.6]}, "own_bonds_Å": {"C1–H2": 1.1, "C1–H3": 1.1, "C1–H4": 1.1, "C1–Si5": 1.89, "Si5–H6": 1.5, "Si5–H8": 1.71}, "bader_charge_e": -0.06, "bader_charges_e": {"C1": -0.7, "H2": 0.01, "H3": 0.02, "H4": 0.01, "Si5": 2.02, "H6": -0.66, "H7": -0.27, "H8": -0.5}, "work_function_eV": {"the_layer_alone": 4.24, "with_it": 4.13}, "wavenumbers_cm-1": "109i 93 155 181 228 238 304 462 508 651 679 731 759 885 1084 1226 1400 1411 1537 1670 2109 2941 3008 3044", "to_the_nearest_spectators_Å": ["H6–H(l) 2.15", "H8–H(l) 2.92", "Si5–H(l) 3.13"], "structure_Å": "C1 0.00 0.00 2.91; H2 -0.44 -0.57 3.74; H3 0.83 -0.58 2.48; H4 0.41 0.93 3.32; Si5 -1.29 0.46 1.62; H6 -2.16 1.49 2.28; H7 0.06 1.80 0.74; H8 -2.35 -0.88 1.60; Ni(s) -0.53 1.01 -0.44; Ni(s) -2.26 -0.83 0.00; H(l) -4.13 2.34 2.40; H(l) -4.11 -3.20 1.87; H(l) -0.63 -2.54 2.17"}}, "doubts": ["Some of these results are doubtful; see the notes after them."], "notes_on_the_results": {"doubts": ["On PET-MAD 7 of 40 starts of SiH3CH3* on the clean face broke up, so it may split as it lands. Its state is only the lowest that stayed whole."]}, "run_times": ["a search for a fragment's layers with the learned potential PET-MAD (152 atoms): 7,235 s on 16 vCPUs (AMD EPYC).", "anneals by molecular dynamics, and relaxations with a learned potential, and not DFT (96 atoms): 108 s on one shared H100.", "relaxations with a learned potential, and not DFT (96 atoms): 2 s on one shared H100.", "rev-vdW-DF2 relaxation of a slab in our DFT code, 5 runs (96 atoms): 134 to 394 s each on 16 vCPUs (AMD EPYC, Intel Xeon).", "rev-vdW-DF2 single point on a slab in our DFT code, with a search for lower electronic states, 3 runs (96 to 104 atoms): 38 to 778 s each on 16 vCPUs (AMD EPYC, Intel Xeon).", "a search for a fragment's poses with the learned potential PET-MAD (80 atoms): 400 s on 16 vCPUs (AMD EPYC).", "a search for a step's saddles with the learned potential PET-MAD, 2 runs (80 to 104 atoms): 605 to 1,589 s each on 16 vCPUs (AMD EPYC, Intel Xeon).", "a search for a fragment's poses among spectators with the learned potential PET-MAD (104 atoms): 907 s on 16 vCPUs (AMD EPYC).", "rev-vdW-DF2 search for a saddle and its ends in our DFT code, with the learned potential PET-MAD choosing the steps (104 atoms): 933 s on 16 vCPUs (Intel Xeon).", "r²SCAN+rVV10 single point on a slab in our DFT code, with a search for lower electronic states, 2 runs (96 to 104 atoms): 183 to 322 s each on 16 vCPUs (AMD EPYC, Intel Xeon).", "optB88-vdW single point on a slab in our DFT code, with a search for lower electronic states, 2 runs (96 to 104 atoms): 50 to 65 s each on 16 vCPUs (AMD EPYC, Intel Xeon).", "RPBE single point on a slab in our DFT code, with a search for lower electronic states, 2 runs (96 to 104 atoms): 51 to 63 s each on 16 vCPUs (AMD EPYC, Intel Xeon).", "rev-vdW-DF2 force constants of an adsorbate by finite differences in our DFT code, 2 runs (104 atoms): 325 to 1,084 s each on 16 vCPUs (AMD EPYC, Intel Xeon)."]}